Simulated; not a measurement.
{"formula": "PaGeMoO6", "space_group": "P-31c", "property": "electric field gradients and quadrupole couplings", "method": {"name": "r²SCAN+U (U = 2.7 eV on Mo)", "program": "our DFT code", "known_error": "In our tests on 74 crystals, none a known magnet or with a U, 83 quadrupole couplings lay typically 10% from the measured ones, but small ones can be far off, and in four salts with nearly degenerate d orbitals Fe's Mössbauer splittings were mostly 1.6 to 3 times too large."}, "notes": ["The gradients are for atoms at rest. Vzz is the tensor's principal value of largest size. A coupling is the size of eQVzz/h, for the isotope's tabulated quadrupole moment Q (Stone, IAEA, INDC(NDS)-0833, 2021).", "Spin–orbit coupling is left out, which can move the gradients at and beside Pa. In our tests it moved some heavy elements' by next to nothing, and Bi's in Bi₂Se₃ by over half.", "The gradients are those of the magnetic state, whose order, uneven filling of the orbitals or slight distortion can give a site a gradient or an asymmetry that the structure's symmetry forbids. Where it makes a site's atoms differ, the largest is given. An NQR line leaves out the hyperfine field of that order, which would split it.", "The remaining notes are on the crystal's structure and ground state.", "Few compounds of Pa have been made, so a missing competing phase is likelier than usual.", "In r²SCAN+U, our DFT code puts Mo₂O₃, of which our lists have no measured sample, 0.2 eV per Mo below a mixture of Mo and MoO₂, with the metal at its fitted energy. VASP, whose U acts on other orbitals, puts it 0.1 eV above. So the energy of a reaction in which trivalent Mo changes its valence is unsure by a few tenths of an eV per Mo, which can bear on the energy above the hull.", "The gap in r²SCAN+U may be too narrow, but a U on Mo or W can also open a gap in a crystal that is really a metal.", "r²SCAN+U can choose the wrong magnetic order, or give one to a crystal that really has none."], "structure": {"cell": {"a": 5.336, "c": 8.78}, "sites": [["Pa", "2c", "1/3", "2/3", 0.25], ["Ge", "2d", "2/3", "1/3", 0.25], ["Mo", "2b", 0, 0, 0], ["O", "12i", 0.0393, 0.3623, 0.6308]], "relaxed_in": "r²SCAN+U (U = 2.7 eV on Mo)", "starting_structure": "a calculated one from the Alexandria database"}, "values": {"sites": {"Pa": {"Vzz_1e21_V_per_m2": null}, "Ge": {"Vzz_1e21_V_per_m2": 0.54, "asymmetry": 0.04, "isotope": "73Ge", "quadrupole_coupling_size_MHz": 2.56, "highest_NQR_line_MHz": 0.426}, "Mo": {"Vzz_1e21_V_per_m2": 0.82, "asymmetry": 0.07, "isotope": "95Mo", "quadrupole_coupling_size_MHz": 0.436, "highest_NQR_line_MHz": 0.131}, "O": {"Vzz_1e21_V_per_m2": 8.01, "asymmetry": 0.57, "Vzz_axis": "at 16° to its shortest bond (to Ge)", "isotope": "17O", "quadrupole_coupling_size_MHz": 4.96, "highest_NQR_line_MHz": 1.41}}}, "ground_state": {"method": "r²SCAN+U", "program": "our DFT code", "energy_above_hull_meV_per_atom": 147, "magnetic_order": "antiferromagnetic"}, "notes_on_the_results": {"notes": ["In 10²¹ V/m², Vzz comes out as +61.3 (asymmetry 0.00) at Pa. That isn't given as a value, since the f shell may be partly filled, and this calculation can't be relied on for which of its orbitals are filled.", "By Löwdin's projections, O's p orbital along the axis of Vzz holds 1.54 electrons, and the two across it 1.69 each on average. These counts move charge from anions to cations, so they compare only between sites with like neighbours, and to about 0.03 electron. In our tests an imbalance of under 0.2 electron followed the gradient poorly."]}, "run_times": {"this_property": ["Our DFT code, r²SCAN+U single point with electric field gradients (36 atoms, 96 k-points, spin-polarised): 47 s on 16 vCPUs (Intel Xeon).", "Our DFT code, r²SCAN+U single point (36 atoms, 96 k-points, spin-polarised): 2.2 min on 16 vCPUs (Intel Xeon).", "Together these used 47 vCPU-minutes."]}}